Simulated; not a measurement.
{"formula": "CsKNpCl6", "space_group": "P-31c", "property": "Bader charges", "method": {"name": "r²SCAN+U (U = 1 eV on Np), with Bader's analysis of the density", "program": "our DFT code", "known_error": "In our tests on over 100 crystals, our DFT code's and VASP's mean charges of an element differed by 0.01 e in the median, and by about 0.3 e at most, in perchlorates, where our DFT code's match a calculation with all the electrons."}, "notes": ["A Bader charge is not an oxidation state: in a salt it's usually smaller, and in an alloy it also counts how the atoms share the space.", "Our own script averages the atoms' charges, and gives any maximum of the density on a bond between two like atoms of a non-metal or metalloid to those atoms.", "The values leave out spin–orbit coupling.", "The remaining notes are on the crystal's structure and ground state.", "The ground state's moments on neptunium are the spins alone, without the orbital moments that spin–orbit coupling brings. The real moments on neptunium, and their order, may be quite different, or they may vanish.", "With spin–orbit coupling a gap in r²SCAN+U is usually too narrow, so it needn't be nearer the real one than the gap without.", "r²SCAN+U can choose the wrong magnetic order, or give one to a crystal that really has none."], "caution": "The crystal's structure or ground state is in some doubt; see the notes after the results.", "values": {"mean_charges_e": {"Cs": 0.89, "K": 0.9, "Np": 2.36, "Cl": -0.69}, "mean_basin_volumes_Å3": {"Cs": 40.9, "K": 22.7, "Np": 18.4, "Cl": 35.9}}, "structure": {"cell": {"a": 8.18, "c": 11.134}, "sites": [["Cs", "2c", "1/3", "2/3", 0.25], ["K", "2b", 0, 0, 0], ["Np", "2d", "2/3", "1/3", 0.25], ["Cl", "12i", 0.0802, 0.3946, 0.6157]], "relaxed_in": "r²SCAN+U (U = 1 eV on Np)", "starting_structure": "a calculated one from the Alexandria database"}, "ground_state": {"method": "r²SCAN+U", "program": "our DFT code", "energy_above_hull_meV_per_atom": 42, "magnetic_order": "ferromagnetic", "kind_of_order_is_decided_in_this_method": false}, "notes_on_the_results": {"notes": ["The basins leave out 8% of the cell, where the density is under 0.001 electrons per bohr³.", "The remaining notes are on the crystal's structure and ground state.", "The magnetic order is undecided, since the lowest states are too close to rank with confidence. The spins lie 7.3 Å or more apart and hardly couple, so they would be paramagnetic at all but the lowest temperatures.", "The gap depends on the order: in r²SCAN+U and on the same k-points, another state, with opposed spins and no net moment, has a gap that is 0.10 eV wider."]}, "run_times": {"this_property": ["Our DFT code, r²SCAN+U single point with Bader charges (18 atoms, 81 k-points, spin-polarised): 43 s on 16 vCPUs (Intel Xeon)."]}}